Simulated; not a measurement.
{"formula": "CoRhIr2", "space_group": "I4/mmm", "property": "relaxed structure and formation energy", "method": {"name": "r²SCAN", "program": "dft", "known_error": "On magnetic metals in our tests, it missed measured formation enthalpies by 0.08 eV per atom and volumes by 2% on average. Its competing phases and elements may have used any of our builds. Put on one zero, their energies agreed within 0.13 meV per atom in nine of ten, but about one magnetic run in fifty ended in another state."}, "notes": ["A learned potential took the relaxation's first steps, and DFT finished it. No distortion of lower symmetry was looked for, except any that an order of spins or orbitals brings, so the crystal may be unstable against one.", "The values with spin–orbit coupling rest on a further run, with no atom moved and the spins started along c. All the others leave it out.", "The hull is built from a list of measured and predicted phases of these elements, in the same method. Most of those were relaxed by a learned potential and then loosely by DFT, which in a few left the potential's cell as it was.", "In our tests the cohesive energies of 22 transition metals missed by 0.4 eV per atom on average, and a compound carries its elements' errors in proportion.", "The states at the Fermi level are averaged over about 0.1 eV.", "The formation energy is relative to ferromagnetic fcc Co (lower in r²SCAN than its usual form), fcc Rh and fcc Ir.", "Our list of phases has no other structure of this formula, so none was compared.", "r²SCAN puts the magnetic metals Cr, Fe and Co too low in energy beside many of their compounds, so one that has been made can seem unstable, most of all where that element is among its competing phases. In our tests, the formation energies of CoSb, Co₂P, Zr₂Co, HfCo₂, FeGe, FeSi and Cr₃Si lay about 0.1 to 0.2 eV per atom above measured ones, but those of Pt's alloys with Cr or Fe (CrPt₃, FePt, FePt₃ and Fe₃Pt) lay about as far below.", "r²SCAN can give a metal moments that are too large, or that the real one lacks, and can choose the wrong order."], "structure": {"cell": {"a": 3.798, "c": 7.452}, "sites": [["Co", "2a", 0, 0, 0], ["Rh", "2b", 0, 0, 0.5], ["Ir", "4d", 0, 0.5, 0.25]], "relaxed_in": "r²SCAN", "before_relaxation": {"source": "a calculated one from the Alexandria database", "space_group": "I4/mmm", "cell": {"a": 3.8, "c": 7.567}, "sites": [["Co", "2a", 0, 0, 0], ["Rh", "2b", 0, 0, 0.5], ["Ir", "4d", 0, 0.5, 0.25]]}}, "values": {"formation_energy_eV_per_atom": -0.001, "energy_above_hull_meV_per_atom": 19, "cohesive_energy_eV_per_atom": 6.1, "band_gap_eV": 0.0, "states_at_fermi_level_per_eV_per_atom": 0.68, "unenhanced_sommerfeld_coefficient_mJ_per_K2_per_mol_of_atoms": 1.61, "density_g_per_cm3": 16.88, "volume_Å3_per_atom": 13.44, "magnetic_order": "ferromagnetic", "kind_of_order_is_decided_in_this_method": true, "net_moment_μB_per_formula_unit": 2.66, "formation_energy_with_spin_orbit_eV_per_atom": -0.009, "band_gap_with_spin_orbit_eV": 0.0, "states_at_fermi_level_with_spin_orbit_per_eV_per_atom": 0.71, "dimensions_of_bonding": 3, "is_polar": false, "nearest_neighbours_Å": {"Co–Ir": 2.66, "Rh–Ir": 2.66}, "neighbours": {"Co": "8 Ir at 2.66 Å and 4 Rh at 2.69 Å [cuboctahedron]", "Rh": "8 Ir at 2.66 Å and 4 Co at 2.69 Å [cuboctahedron]", "Ir": "4 Co at 2.66 Å, 4 Rh at 2.66 Å and 4 Ir at 2.69 Å [cuboctahedron]"}, "shortest_distances_of_other_pairs_Å": {"Co–Co": 3.8, "Rh–Rh": 3.8}, "lowest_mixture_of_other_formulas": [{"formula": "RhIr2", "space_group": "Immm", "share_of_atoms": 0.75, "formation_energy_eV_per_atom": -0.027, "structure_is_from": "Alexandria"}, {"formula": "Co", "share_of_atoms": 0.25}], "energy_above_that_mixture_meV_per_atom": 19}, "run_times": {"relaxation_and_ground_state": ["The learned potential PET-OMat, first guess at the structure, which DFT may not use (4 atoms): 8 s on 4 vCPUs (AMD EPYC).", "r²SCAN single point, 9 runs: from 5 s (4 atoms, 600 k-points, spin-polarised, light settings) to 33 s (16 atoms, 147 k-points, spin-polarised, light settings) on 4 vCPUs, summing to 2.0 min.", "r²SCAN single point, 4 runs (spin-polarised): from 10 s (16 atoms, 256 k-points, light settings) to 2.5 min (16 atoms, 432 k-points) on 16 vCPUs, summing to 3.2 min.", "r²SCAN relaxation (4 atoms, 800 k-points, spin-polarised, 5 steps): 19 s on 4 vCPUs (Intel Xeon).", "r²SCAN relaxation, 3 runs (spin-polarised): from 17 s (4 atoms, 3,888 k-points, 4 steps) to 41 s (16 atoms, 200 k-points, 5 steps) on 16 vCPUs (Intel Xeon), summing to 80 s.", "r²SCAN single point with band energies (4 atoms, 3,888 k-points, bands at 336 k-points, spin-polarised): 7 s on 16 vCPUs (AMD EPYC).", "r²SCAN single point with density of states (4 atoms, 15×15×15 k-mesh, spin-polarised): 22 s on 16 vCPUs (Intel Xeon).", "r²SCAN+SOC single point with density of states (4 atoms, 15×15×15 k-mesh): 68 s on 16 vCPUs (Intel Xeon).", "Together these used 1.8 vCPU-hours."]}}